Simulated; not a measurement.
{"formula": "TlPbBiCl6", "space_group": "P-31c", "property": "effective masses", "method": {"name": "r²SCAN+rVV10 without spin–orbit coupling or phonons, as the bare bands' conductivity masses, averaged over each edge's carriers at 300 K", "program": "The DFT code and BoltzTraP2 26.3.1", "known_error": "Without spin–orbit coupling, masses in compounds of Tl, Pb, Bi, Po or At can be far off, and in our tests on two lead chalcogenides were about four times the measured ones or more."}, "notes": ["A carrier's mass is the harmonic mean over directions.", "The distance to the next band is the least at one k-point, among the states within 0.1 eV of the edge.", "Spin–orbit coupling on its heavy atoms can change the masses markedly.", "The remaining notes are on the crystal's structure and ground state.", "Without spin–orbit coupling, the gap in r²SCAN+rVV10 of a compound of Pb, Bi or Po can be far wider than the real one, as it is in PbTe and Bi₂Te₃.", "With spin–orbit coupling a gap in r²SCAN+rVV10 is usually too narrow, so it needn't be nearer the real one than the gap without."], "structure": {"cell": {"a": 7.323, "c": 12.894}, "sites": [["Tl", "2b", 0, 0, 0], ["Pb", "2c", "1/3", "2/3", 0.25], ["Bi", "2d", "2/3", "1/3", 0.25], ["Cl", "12i", 0.018, 0.3763, 0.6281]], "relaxed_in": "r²SCAN+rVV10", "starting_structure": "a calculated one from the Alexandria database"}, "values": {"electron_mass_mₑ": 0.73, "electron_masses_by_direction_mₑ": {"in the ab plane": 0.61, "along c": 1.3}, "electron_density_of_states_mass_mₑ": 0.76, "effective_density_of_conduction_states_at_300_K_per_cm3": 1.7e+19, "conduction_bottom_at": "Γ", "distance_to_the_next_conduction_band_eV": 0.14, "hole_mass_mₑ": 0.85, "hole_masses_by_direction_mₑ": {"in the ab plane": 0.88, "along c": 0.8}, "hole_density_of_states_mass_mₑ": 0.82, "effective_density_of_valence_states_at_300_K_per_cm3": 1.9e+19, "valence_top_at": "Γ", "distance_to_the_next_valence_band_eV": 0.41}, "ground_state": {"method": "r²SCAN+rVV10", "program": "dft", "energy_above_hull_meV_per_atom": 60, "magnetic_order": "none"}, "run_times": {"this_property": ["r²SCAN+rVV10 single point with band energies, 6 runs (18 atoms, 32 k-points): from 6 s (bands at 24 k-points) to 57 s (bands at 320 k-points) on 16 vCPUs, summing to 2.4 min.", "BoltzTraP2, band interpolation and Boltzmann transport (18 atoms, 5 bands, 241 irreducible k-points): 15 s on 4 vCPUs (AMD EPYC).", "Together these used 39 vCPU-minutes."]}}